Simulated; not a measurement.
{"formula": "Na2CaZrSi2O7F2", "space_group": "P2_1/c", "property": "band gap", "method": {"name": "HSE06, without phonons or spin–orbit coupling, but for the values that name the coupling", "program": "dft"}, "notes": ["HSE06's band edges were sought on its k-mesh, at points where the ground state's bands lie at or near their edges, and where its own levels pointed to a narrower gap. So a place that symmetry doesn't fix is usually taken from those bands, and is only rough.", "Coordinates of k are in the reciprocal axes of the conventional cell."], "structure": {"cell": {"a": 7.276, "b": 10.495, "c": 10.018, "beta": 89.93}, "sites": [["Na", "4e", 0.1139, 0.0743, 0.1182], ["Na", "4e", 0.3721, 0.5648, 0.3781], ["Ca", "4e", 0.1278, 0.7017, 0.1076], ["Zr", "4e", 0.3735, 0.197, 0.3892], ["Si", "4e", 0.097, 0.1193, 0.6697], ["Si", "4e", 0.3457, 0.6203, 0.8345], ["O", "4e", 0.1253, 0.6507, 0.8382], ["O", "4e", 0.1343, 0.5194, 0.226], ["O", "4e", 0.1625, 0.143, 0.5156], ["O", "4e", 0.1666, 0.2363, 0.7648], ["O", "4e", 0.381, 0.0245, 0.2861], ["O", "4e", 0.4126, 0.6464, 0.9859], ["O", "4e", 0.4221, 0.7285, 0.7333], ["F", "4e", 0.1331, 0.611, 0.5168], ["F", "4e", 0.3742, 0.1267, 0.9879]], "relaxed_in": "r²SCAN", "starting_structure": "a measured one from the Crystallography Open Database"}, "values": {"band_gap_eV": 6.74, "gap_type": "indirect", "valence_top_at": "near k = (0.5, 0.24, 0)", "conduction_bottom_at": "Γ", "least_direct_gap_eV": 6.8, "least_direct_gap_at": "near k = (0, 0.22, 0)", "band_gap_with_spin_orbit_eV": 6.73}, "ground_state": {"method": "r²SCAN", "program": "dft", "energy_above_hull_meV_per_atom": 0, "band_gap_eV": 5.54, "magnetic_order": "none"}, "notes_on_the_results": {"notes": ["The gap with spin–orbit coupling is HSE06's, less the 0.01 eV that the coupling takes from the gap in r²SCAN on this structure."], "on_the_method": {"known_error": "In our tests on 19 crystals other than halides to which it gave over 6 eV, HSE06 missed the measured gap, mostly an edge of absorption, by 0.65 eV on average, and was usually too narrow."}}, "run_times": {"this_property": ["HSE06 single point with band energies (60 atoms, 12 k-points, bands at 8 k-points): 51 s on 32 vCPUs (AMD EPYC).", "r²SCAN+SOC single point with band energies (60 atoms, 16 k-points, with a search for the band edges over many further k-points): 71 s on 16 vCPUs (AMD EPYC).", "Together these used 46 vCPU-minutes.", "Of these, the runs added for a study of the band edges with spin–orbit coupling (methods run: r²SCAN+SOC) used 19 vCPU-minutes.", "A calculation may also rest on runs that weren't added for it."]}}